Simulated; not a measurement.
{"material": "amorphous Sb₁₉As₁₅Se₆₆", "family": "infrared chalcogenide glasses", "design": {"base": "Se", "second": "Sb", "second_percent": 19, "third": "As", "third_percent": 15, "fourth": null, "fourth_percent": 0}, "nominal_atomic_percent": {"As": 15.0, "Sb": 19.0, "Se": 66.0}, "method": "One cell of this glass. A learned potential (a NEP) made a melt of about 100 atoms at 1400 K. The DFT code then cooled it on r²SCAN+rVV10's own forces, from 1200 to 300 K at 14 K/ps under 0.3 GPa, at Γ, with large-core PAW datasets, a cutoff of 300 eV, a smearing of 0.15 eV, steps of 10 fs and a loose convergence of the electrons. It then relaxed the atoms and the volume at 0 K, with its usual datasets. One cell's values scatter about the glass's. The load was chosen to bring six trial glasses near their measured densities when a learned potential cooled them. So fast a quench leaves more disorder than a real glass has, and the composition may really crystallise or unmix. The DFT code calculated the cells in r²SCAN+rVV10 at Γ, without spin. A cell counts as relaxed if no force is over 0.15 eV/Å. A learned potential proposes how the ions follow a strain or a field, and directions in which it slides are pinned. That can leave one cell's modulus a fifth too high. The moduli are Voigt's averages, an upper bound. Neighbours are counted within 0.4 Å of the sum of their covalent radii but not across four-membered rings, and their means are over the atoms. The mean bond length averages each kind of bond's median. The formation energy is from the elements' crystals, in the same build and at the same cutoff but on their own k-meshes, with no correction. The electrons' responses are plain r²SCAN's. ε∞ and the Born charges are by perturbation theory, on a shifted 2×2×2 mesh. The spectrum is the DFT code's, of independent electrons on a 2×2×2 mesh, with the empty bands raised by HSE06's shift. Tauc's line is fitted where α is 100,000 to 400,000 per cm. The index is at 1550 nm, from that spectrum alone. The index leaves out the defects' absorption, below the Tauc gap or under 0.25 eV in r²SCAN. From that cut up to the foot of the range of Tauc's fit, or to 0.2 eV above the cut if that is higher, ε₂ is capped by a curve of Tauc's form, (1 − cut/E)², which is scaled to meet the spectrum there, so that ε₂ falls to zero with no step. That shape is a choice. The cut, and the share of ε₂ that the cap keeps, are the whole glass's. A nearly gapless cell's index can be a fifth from the others'. In plain r²SCAN this cell's gap is 1.22 eV at Γ, but 1.16 eV on the spectrum's mesh, so a gap at Γ overstates its band gap.", "check_against_measurements": "None of these values has been checked against measurements.", "atoms_in_the_cell": {"As": 15, "Sb": 19, "Se": 66}, "density_g_per_cm3": 4.748, "youngs_modulus_gpa": null, "mean_coordination": 2.38, "mean_bond_length_angstrom": 2.512, "formation_energy_ev_per_atom": -0.081, "static_dielectric_constant": 15.588, "refractive_index": 2.985, "tauc_gap_ev": 1.487, "bulk_modulus_gpa": null, "shear_modulus_gpa": null, "electronic_dielectric_constant": 8.937, "hse06_gap_between_levels_at_gamma_ev": 1.628, "failures": [], "structure_relaxed_by_dft": {"cubic_cell_side_angstrom": 14.462, "positions_angstrom": {"As": [[13.275, 4.59, 1.592], [0.106, 1.088, 9.952], [11.528, 8.592, 10.839], [9.06, 13.616, 13.094], [2.67, 4.016, 2.159], [0.79, 3.31, 5.11], [11.8, 5.328, 7.244], [7.274, 13.772, 5.97], [12.11, 2.379, 1.57], [11.463, 11.012, 5.288], [7.991, 6.837, 11.243], [7.309, 2.241, 7.964], [5.062, 14.04, 0.188], [5.222, 9.897, 10.673], [10.178, 4.278, 14.163]], "Sb": [[0.798, 10.403, 8.337], [2.078, 5.113, 10.08], [3.171, 12.333, 3.9], [1.46, 13.033, 0.445], [6.159, 3.996, 10.778], [3.718, 0.883, 11.451], [7.492, 7.433, 1.288], [9.512, 6.488, 4.69], [6.401, 12.293, 11.126], [9.611, 5.224, 9.784], [8.362, 11.283, 3.531], [2.529, 6.521, 5.559], [11.756, 10.836, 1.569], [12.858, 0.322, 5.083], [5.864, 5.075, 4.463], [12.808, 2.506, 12.615], [2.729, 13.771, 7.524], [8.356, 2.086, 1.1], [13.174, 12.66, 12.445]], "Se": [[5.708, 1.066, 6.543], [11.98, 5.565, 4.915], [12.398, 0.23, 10.968], [0.82, 12.847, 2.924], [9.245, 8.827, 11.597], [2.603, 2.317, 3.852], [12.449, 8.705, 0.116], [0.221, 7.699, 6.197], [2.348, 10.078, 4.987], [6.024, 13.936, 2.455], [9.861, 6.833, 7.748], [3.045, 1.471, 8.958], [4.738, 7.774, 7.963], [10.318, 2.703, 3.041], [2.941, 0.77, 0.478], [9.241, 10.175, 1.366], [1.524, 5.861, 3.223], [13.822, 6.545, 8.02], [1.065, 6.739, 11.899], [4.198, 11.267, 1.73], [4.677, 12.068, 8.146], [3.718, 3.908, 11.767], [0.793, 3.652, 0.584], [5.89, 5.455, 1.922], [9.617, 14.276, 0.881], [9.278, 9.98, 5.589], [13.48, 13.966, 0.183], [0.587, 11.36, 5.939], [6.118, 4.36, 8.194], [11.789, 6.214, 10.792], [10.817, 1.758, 5.804], [8.316, 5.609, 13.409], [7.38, 11.918, 13.51], [6.305, 1.388, 13.759], [10.639, 12.729, 3.775], [5.754, 11.874, 6.07], [2.279, 4.314, 6.799], [0.243, 1.493, 6.594], [0.071, 9.622, 14.053], [10.246, 2.86, 12.216], [1.009, 9.293, 1.816], [1.186, 0.79, 12.101], [11.415, 9.375, 8.548], [11.268, 0.921, 8.011], [13.852, 1.504, 2.985], [3.275, 9.046, 1.683], [3.09, 7.528, 9.653], [12.5, 5.209, 13.808], [6.835, 1.539, 10.252], [12.42, 9.483, 3.695], [5.668, 9.103, 12.9], [6.398, 8.852, 3.345], [13.677, 3.369, 10.294], [8.08, 13.531, 8.237], [8.195, 4.172, 5.052], [3.914, 12.689, 11.67], [9.756, 6.443, 2.088], [10.746, 11.836, 12.86], [4.791, 6.892, 12.838], [12.881, 11.197, 9.008], [6.675, 8.614, 9.173], [2.63, 6.7, 13.676], [6.727, 1.612, 3.088], [10.376, 13.204, 7.958], [6.57, 7.512, 5.264], [1.26, 12.749, 9.396]]}}, "notes_on_the_results": {"why_null": "Values of youngs_modulus_gpa, bulk_modulus_gpa and shear_modulus_gpa that aren't known to be sound are left out."}, "run_times": ["melt and quench on a learned NEP in LAMMPS, and an anneal on PET-MAD-S 1.6, of which only 4 hot melts are used here, 6 runs (100 atoms): 846 to 991 s each on 4 vCPUs (AMD EPYC).", "r²SCAN+rVV10 dynamics in the DFT code, for one of a quench's four stages, 16 runs (100 atoms): 177 to 339 s each on one H100.", "r²SCAN+rVV10 relaxation, 4 runs (100 atoms): 140 to 518 s each on 8 vCPUs (Intel Xeon).", "r²SCAN optical spectrum and HSE06 levels in the DFT code, 4 runs (100 atoms): 151 to 397 s each on 16 vCPUs (AMD EPYC, Intel Xeon).", "r²SCAN+rVV10 elastic constants in the DFT code, with the ions' moves proposed by the learned potential PET-MAD-S 1.6, 4 runs (100 atoms): 163 to 343 s each on 16 vCPUs (AMD EPYC, Intel Xeon).", "r²SCAN response to a field in the DFT code, 4 runs (100 atoms): 22 to 33 s each on one H100.", "r²SCAN+rVV10 force constants in the DFT code, along moves proposed by the learned potential PET-MAD-S 1.6, 4 runs (100 atoms): 126 to 381 s each on 16 vCPUs (AMD EPYC, Intel Xeon)."]}